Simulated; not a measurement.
{"formula": "Th2S3", "space_group": "Pnma", "property": "relaxed structure and ground state", "method": {"name": "vdW-DF2", "program": "VASP 6.6.1", "in_general": "The crystal is relaxed with density functional theory in VASP, a plane-wave PAW code, using vdW-DF2, a nonlocal van der Waals functional, with spin. DFT starts from a learned potential's guess (PET-MAD or PET-OMat) where that lies near the starting structure, and from the starting structure too where the guess goes far. A few collinear magnetic orders are tried wherever a moment survives, and the relaxation keeps the starting symmetry unless such an order lowers it. All this is at 0 K, for perfectly ordered crystals, without zero-point energy, spin–orbit coupling or a Hubbard U. VASP gives the energies, forces and stresses, and our own optimiser moves the atoms and the cell, with the stress corrected for the finite cutoff."}, "notes": ["Thorium has no stable isotope, so this crystal is radioactive."], "values": {"volume_Å3_per_atom": 25.55, "density_g_per_cm3": 7.28, "formation_energy_eV_per_atom": -2.104, "band_gap_eV": 0.0, "magnetic_order": "none"}, "structure": {"cell": {"a": 11.136, "b": 4.023, "c": 11.405}, "sites": [["Th", "4c", 0.0202, 0.25, 0.1834], ["Th", "4c", 0.1943, 0.25, 0.5159], ["S", "4c", 0.1241, 0.25, 0.945], ["S", "4c", 0.2843, 0.25, 0.1989], ["S", "4c", 0.4458, 0.25, 0.876]], "relaxed_in": "vdW-DF2", "starting_structure": "a calculated one from the Materials Project", "before_relaxation": {"space_group": "Pnma", "cell": {"a": 10.877, "b": 3.933, "c": 10.972}, "sites": [["Th", "4c", 0.0184, 0.25, 0.1841], ["Th", "4c", 0.1953, 0.25, 0.5145], ["S", "4c", 0.1241, 0.25, 0.9446], ["S", "4c", 0.2811, 0.25, 0.2023], ["S", "4c", 0.4469, 0.25, 0.8764]]}}, "notes_on_the_results": {"notes": ["Relaxed Th₂S₃: space group Pnma, 20 atoms in the primitive cell, 25.55 Å³ per atom, 7.28 g/cm³", "Neighbours: Th1 has 7 S (3 at 2.95, 2 at 2.96 and 2 at 3.00 Å). Th2 has 8 S (7 at 2.91 to 3.03 and 1 at 3.75 Å). S1 has 5 Th (1 at 2.95 and 4 at 2.96 Å). S2 has 5 Th (2 at 2.91, 2 at 2.95 and 1 at 3.75 Å). S3 has 5 Th (2 at 3.00, 2 at 3.01 and 1 at 3.03 Å).", "Formation energy: −2.104 eV per atom, from fcc Th (space group Fm-3m) and orthorhombic S₈ (space group Fddd).", "Magnetism: no moments. No lower state came from starting with parallel spins. The first, coarse run had moments, which died in the relaxation.", "Band gap (vdW-DF2): none, so it is a metal. The density of states at the Fermi level, averaged over about 0.1 eV, is 0.69 per eV per atom."]}, "run_times": {"this_calculation": ["VASP, vdW-DF2 single point, 4 runs (20 atoms): from 3.0 min (48 k-points, light settings) to 7.5 min (12 k-points, spin-polarised, light settings) on 32 vCPUs (AMD EPYC), summing to 19 min.", "The learned potential PET-OMat, finite-difference Hessian to precondition DFT's relaxation, 2 runs (20 atoms): 10 to 11 s each on 4 vCPUs (Intel Xeon).", "VASP, vdW-DF2 relaxation, 2 runs (20 atoms, 40 k-points, spin-polarised, 6 steps): 19 to 22 min each on 32 vCPUs (AMD EPYC).", "VASP, vdW-DF2 single point with band energies (20 atoms, 90 k-points, bands at 65 k-points): 5.8 min on 32 vCPUs (Intel Xeon).", "Together these used 36 vCPU-hours."]}}